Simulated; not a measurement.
{"step": "Si–H → bare Si + H in a nearby bond, in a cell of charge +1", "site": "a dangling bond on Si, backed by three Si (a centre of the Pb family)", "place": "1.1 Å into the Si from interface 1, Si(001) under SiO₂", "stack": "SiO₂ on Si(001) (model 2)", "series": ["H that leaves one passivated site, to end in a nearby bond (at H132, a dangling bond on Si, backed by three Si (a centre of the Pb family)) in a stack of SiO₂ on Si(001) (model 2), by the charge", "the step X–H → bare X + H in a nearby bond, in a cell of charge +1 (X is the site's own atom), at the dangling bonds in a stack of SiO₂ on Si(001) (model 2)"], "model": "The clean cell has 257 atoms and is 12.2 × 12.2 Å in the plane. It repeats 18 Å of Si and 12 Å of amorphous SiO₂, with no vacuum. In the plane the Si has r²SCAN's lattice constant (a = 5.444 Å). The film is one small, fully bonded network of about 2.2 g/cm³, which stands in for the glass. The channel's atoms with one, two and three bonds to O number 5, 4 and 3 at interface 1, and 3, 4 and 5 at interface 2. The cell is one of 48 networks that were annealed by switching bonds under a model of springs, with six H atoms on chosen sorts of site. The learned potential PET-MAD relaxed the lowest, and r²SCAN chose among eight for a low energy, a clean gap, a small field in the channel and a usual density. The cell was aged until 47 anneals and pushes with PET-MAD proposed nothing that r²SCAN put 0.01 eV lower. r²SCAN then relaxed its atoms and its period. A real interface has many local structures, and this is only one.", "method": "Plane-wave PAW DFT in our DFT code, with waves that fade out about a cutoff of 510 eV and end at 561, the one k-point (¼, ¼, ¼) and 0.01 eV of Gaussian smearing. A model of springs sketched routes for this step, with its possible partners and the sides from which they meet. A learned potential followed those, and proposed 4 routes. The meta-GGA r²SCAN took a single point at each one's top, and relaxed the ends of each, with all atoms free in a fixed lattice. It ran a climbing-image nudged elastic band of five inner images on 3 of them, and the one with about the lowest top is given, with a preference for the named bonds and for low ends. The screened hybrid HSE06 then relaxed that route's ends and band again. The values in the double range-separated hybrid HISS are single points on HSE06's structures. A charge's periodic images are removed by this study's own solution of Komsa and Pasquarello's model for layered dielectrics. A band edge is the bulk's in the same functional, lined up by the potential in its layer. Every functional's start, top and end were solved with a search for lower electronic states. This is one step at one site of one model, and another mechanism can be lower. The energies have no vibrations, tunnelling or temperature.", "known_errors": "Against 10 measured activation energies of H₂'s reaction with dangling bonds and of the H's loss, with zero-point terms, HSE06 was 0.35 eV off on average (16% of their size). That missed our marks, but beat predicting no change between like cases. The others' mean misses were: HISS 0.36 eV (17%), r²SCAN 0.39 eV (18%). At the Si and Ge of a channel, its barriers counted from H₂ in the gas were on average 0.33 eV too low (21%), and its energies to free an H atom 0.48 eV too high (18%). Some of the measured barriers count from H₂ dissolved in the oxide, which could move that first error by 0.1 eV (6%) either way. Those are all in Si, SiGe, SiC or SiO₂, and no other material's, passivant's or step's energy was checked. This stack's HSE06 barrier for holes from Si into amorphous SiO₂, as a mean over its interfaces, is 0.73 eV (16%) under the median of 4 laboratories' measurements. This stack's HSE06 barrier for electrons from the valence edge of Si into amorphous SiO₂, as a mean over its interfaces, is 0.51 eV (12%) under the median of 2 laboratories' measurements. In 162 cases drawn at random, a wider search from another seed found a top over 0.1 eV lower in r²SCAN for 11, by up to 1.05 eV (65% of its barrier). In 124 cases, VASP's r²SCAN barrier on the same structures differed by 0.01 eV on average (0.9%).", "notes": ["In HSE06, HISS and r²SCAN the start has a hole in the stack's own bands, or on atoms further from the site. Its energy then may depend on this thin cell, so no barrier or reaction energy uses it."], "conventions": "The reaction energy is the end's less the start's. Each is this route's own local minimum, with the reactants or the products side by side, and their lowest form can lie well under it. Atoms keep their numbers in the clean stack, but for added ones and the site's own H, which follow those, and z runs across the layers. Each near atom is given in one periodic image, so a bond may cross the cell's edge. An IAO charge is an atom's charge in our DFT code's intrinsic atomic orbitals. This thin cell's gap is wider than the bulk's, so it can hold a carrier on atoms that it would leave in a thick layer.", "bonds_in_HSE06": {"broken": ["Si113–Si155", "Si123–H258"], "formed": ["Si113–H258", "Si155–H258"]}, "reverse_barrier_eV": {"HSE06": 0.72, "HISS": 0.85, "r²SCAN": 0.69}, "eV over the neutral passivated site alone and a hole at the valence edge of Si": {"top": {"HSE06": 2.34, "HISS": 2.36, "r²SCAN": 2.43}, "end": {"HSE06": 1.61, "HISS": 1.51, "r²SCAN": 1.74}}, "paths": {"HSE06": {"distance_along_it_angstrom": [0.0, 0.88, 1.63, 2.52, 3.28, 4.01, 4.22], "uncorrected_energy_eV": [0.0, 0.37, 1.33, 1.93, 1.38, 1.2, 1.2], "lengths_angstrom": {"Si113–Si155": [2.37, 2.38, 2.39, 2.54, 2.95, 3.19, 3.2], "Si113–H258": [3.1, 2.61, 1.94, 1.57, 1.58, 1.6, 1.6], "Si123–H258": [1.48, 1.48, 1.54, 1.99, 2.66, 3.02, 3.06], "Si155–H258": [4.17, 3.41, 2.88, 2.11, 1.65, 1.62, 1.62]}}, "r²SCAN": {"distance_along_it_angstrom": [0.0, 0.84, 1.68, 2.48, 3.04, 3.68, 4.2], "uncorrected_energy_eV": [0.0, 0.29, 1.38, 2.0, 1.63, 1.35, 1.3], "lengths_angstrom": {"Si113–Si155": [2.38, 2.38, 2.39, 2.54, 2.82, 3.13, 3.2], "Si113–H258": [3.11, 2.7, 1.95, 1.57, 1.58, 1.6, 1.61], "Si123–H258": [1.48, 1.48, 1.53, 2.0, 2.51, 2.89, 3.07], "Si155–H258": [4.19, 3.47, 2.78, 2.1, 1.7, 1.62, 1.62]}}}, "hydrogen's_vibrations_in_r²SCAN": {"moving_atoms_with_all_others_held": ["H258"], "harmonic_modes_per_cm": {"start": [602, 617, 2180], "top": ["688i", 623, 1731], "end": [573, 688, 1943]}, "zero_point_energy_to_add_eV": {"barrier": {"H": -0.065, "D": -0.046}, "reverse_barrier": {"H": -0.053, "D": -0.037}, "reaction_energy": {"H": -0.012, "D": -0.009}}}, "rates": {"about": "Estimates as (kT/h) exp(−barrier/kT), with any zero-point term above, and with no entropy or tunnelling. They are for atoms that already lie as at that end, so the supply of a reactant isn't in them. A barrier under 0.15 eV has none, nor has a path with no top between its ends, or an end that is held or that lies over a dip. The isotope ratio is from the harmonic partition functions of the modes above. An error of 0.1 eV is a factor of 18 at 125 °C, and of 6 at 400 °C.", "reverse at 125 °C": {"log10_per_second": {"HSE06": 4.5, "HISS": 2.8, "r²SCAN": 4.9}, "spread_in_decades": 2.1, "rate_over_that_with_D_for_every_moving_H": 1.7}, "reverse at 400 °C": {"log10_per_second": {"HSE06": 8.2, "HISS": 7.2, "r²SCAN": 8.4}, "spread_in_decades": 1.2, "rate_over_that_with_D_for_every_moving_H": 1.6}}, "electrons_in_HSE06": {"gap of Si, eV": 1.13, "start": {"iao_charges": {"H258": -0.06, "Si123": 0.02, "Si113": -0.11, "Si155": 1.09}, "hirshfeld_spins": {"Si50": 0.01, "Si94": 0.01, "Si114": 0.01, "Si21": 0.01}}, "top": {"iao_charges": {"H258": 0.04, "Si123": -0.06, "Si113": 0.01, "Si155": 1.14}, "hirshfeld_spins": {"Si123": 0.55}, "localised orbitals over the valence edge of Si": [{"eV": 0.56, "spin": "down", "filling": 0.0, "largest_shares": {"Si123": 0.33, "H258": 0.07, "Si113": 0.07, "Si104": 0.07}}]}, "end": {"iao_charges": {"H258": -0.18, "Si123": -0.09, "Si113": 0.21, "Si155": 1.31}, "hirshfeld_spins": {"Si123": 0.55}, "localised orbitals over the valence edge of Si": [{"eV": 0.65, "spin": "down", "filling": 0.0, "largest_shares": {"Si123": 0.38, "Si113": 0.07}}]}}, "ends_in_HSE06": {"start": [{"atom": "H258", "bonds_angstrom": {"Si123": 1.483}}, {"atom": "Si123", "bonds_angstrom": {"H258": 1.483, "Si113": 2.356, "Si112": 2.378, "Si131": 2.414}, "bond_angles_degrees": [104.9, 105.6, 106.4, 109.2, 113.5, 116.7]}, {"atom": "Si113", "bonds_angstrom": {"Si104": 2.354, "Si123": 2.356, "Si155": 2.373, "Si103": 2.375}, "bond_angles_degrees": [106.4, 107.6, 107.7, 111.3, 111.9, 112.0]}, {"atom": "Si155", "bonds_angstrom": {"O209": 1.614, "O255": 1.623, "Si118": 2.323, "Si113": 2.373}, "bond_angles_degrees": [104.9, 106.7, 107.7, 110.4, 113.0, 113.8]}], "end": [{"atom": "H258", "bonds_angstrom": {"Si113": 1.603, "Si155": 1.624}, "bond_angles_degrees": [164.2]}, {"atom": "Si123", "bonds_angstrom": {"Si113": 2.323, "Si112": 2.355, "Si131": 2.396}, "bond_angles_degrees": [101.1, 106.2, 122.3]}, {"atom": "Si113", "bonds_angstrom": {"H258": 1.603, "Si123": 2.323, "Si104": 2.35, "Si103": 2.364}, "bond_angles_degrees": [96.5, 100.7, 107.4, 111.8, 116.6, 119.5]}, {"atom": "Si155", "bonds_angstrom": {"O209": 1.579, "O255": 1.592, "H258": 1.624, "Si118": 2.277}, "bond_angles_degrees": [100.5, 100.6, 108.5, 113.1, 115.2, 116.4]}]}, "near_atoms_in_HSE06_angstrom": {"start": {"H258": [-1.49, -1.47, 0.84], "Si113": [0.01, 0.01, -1.44], "Si123": [-1.86, -0.35, -0.06], "Si155": [1.91, 0.71, -0.21], "O209": [2.34, -0.43, 0.85], "O255": [1.67, 2.07, 0.64], "O221": [-0.75, 2.34, 1.6], "Si131": [-2.19, 1.74, 1.11], "O220": [0.88, -2.08, 2.24], "Si103": [0.61, -1.95, -2.64], "Si146": [2.36, -1.83, 1.63], "Si122": [0.63, 3.13, 1.28], "Si104": [-0.58, 1.76, -2.9], "O219": [-1.33, -1.26, 3.41], "Si112": [-3.68, -1.13, -1.38], "Si162": [0.0, -2.19, 3.59], "Si118": [3.75, 1.16, -1.55], "O191": [-3.16, 1.69, 2.4], "Si128": [-3.04, 3.21, -0.47], "O190": [-3.76, -1.75, 2.46], "Si92": [-1.23, -2.51, -4.04], "Si7": [-2.9, -1.34, 3.79], "Si93": [-2.41, 1.16, -4.26], "Si106": [3.08, 2.98, -2.87], "O254": [-0.66, -4.96, 1.5], "O224": [4.25, 0.7, 3.11], "Si166": [5.69, 1.32, -0.21], "O183": [5.46, 2.09, 1.24]}, "top, those over 0.1 Å from the start": {"H258": [0.0, 0.0, 0.0], "Si113": [-0.03, -0.03, -1.57], "Si123": [-1.97, -0.25, -0.09]}, "end, those over 0.1 Å from the start": {"H258": [0.87, 0.51, -0.69], "Si113": [-0.29, -0.12, -1.6], "Si123": [-1.98, -0.36, -0.04], "Si155": [2.29, 0.85, 0.01], "O209": [2.48, -0.43, 0.91], "O255": [1.9, 2.15, 0.85], "O221": [-0.62, 2.19, 1.49], "Si118": [3.85, 1.18, -1.62], "O191": [-3.02, 1.75, 2.47]}}, "other_routes_in_r²SCAN": ["Its top lies 0.13 eV over the given one's.", "Its top lies 0.15 eV over the given one's."], "run_times": ["r²SCAN relaxation in our DFT code (257 atoms): 65 s on 16 vCPUs (AMD EPYC).", "r²SCAN single point with a search for lower states in our DFT code (257 atoms): 113 s on 16 vCPUs (AMD EPYC).", "sketches of the reaction's routes from a model of springs: 4 s on 2 vCPUs (AMD EPYC).", "searches for saddles and their ends with a learned potential, and not DFT (257 atoms): 22 s on one shared H100.", "r²SCAN single point in our DFT code, 4 runs (257 atoms): 80 to 204 s each on 16 vCPUs (AMD EPYC, AMD EPYC 9755, Intel Xeon).", "r²SCAN relaxation of a reaction's end in our DFT code, 8 runs (257 atoms): 160 to 302 s each on 16 vCPUs (AMD EPYC, AMD EPYC 9755, Intel Xeon, Intel Xeon 6975P-C).", "r²SCAN elastic band in our DFT code, 3 runs (257 atoms): 74 to 79 s each on one H100.", "r²SCAN single point with a search for lower states in our DFT code, 3 runs (257 atoms): 13 to 14 s each on one H100.", "HSE06 relaxation in our DFT code (257 atoms): 22 s on one H200.", "HSE06 single point with a search for lower states in our DFT code (257 atoms): 37 s on one H200.", "HSE06 relaxation of a reaction's end in our DFT code, 2 runs (257 atoms): 18 to 19 s each on one H100.", "HSE06 elastic band in our DFT code (257 atoms): 211 s on one H100.", "HSE06 single point with a search for lower states in our DFT code, 3 runs (257 atoms): 37 to 39 s each on one H100.", "HISS single point with a search for lower states in our DFT code, 3 runs (257 atoms): 48 to 51 s each on one H100.", "HISS single point with a search for lower states in our DFT code (257 atoms): 46 s on one H200.", "r²SCAN displacements of hydrogen in our DFT code, 3 runs (257 atoms): 498 to 570 s each on 16 vCPUs (AMD EPYC 9755, Intel Xeon 6975P-C)."]}